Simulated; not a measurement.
{"formula": "CsMgH3", "space_group": "R-3m", "property": "point defect", "of": {"defect": "K on Cs's site", "site": ["Cs", "3a", 0, 0, 0]}, "method": {"name": "DD-RSH-CAM supercell at one k-point, with the atoms held where r²SCAN left them after a search in PBEsol, and corrected for its size", "program": "VASP 6.6.1, with our DFT code for the band gap and the permittivities, and pydefect 0.10.1 for the correction"}, "notes": ["VASP then ran DD-RSH-CAM on four of the defect's structures and on the perfect cell, with the atoms held. Those are the states that were stable in r²SCAN or might become so, and the hybrid hasn't tested any other charge. The valence-band top is the perfect cell's highest level, moved by r²SCAN's step from its k-point to the true top, and the gap of 5.0 eV is DD-RSH-CAM's by our DFT code. DD-RSH-CAM's share of exact exchange falls from 100% at short range to 30% at long range, which is the inverse of the crystal's electronic permittivity, and is half way between at 0.4 Å.", "An electron that might trap itself beside it wasn't sought. This K has no valence electron left to give once the defect's charge is 0, so at +2 the further holes are on the host's atoms. Only the nearest neighbours are listed, so longer bonds may be left out.", "The remaining notes are on the crystal's structure and ground state.", "The measured crystal that matches it was made under high pressure, and may be only metastable at normal pressure.", "The gap in r²SCAN is typically 20 to 30% too narrow, by our tests."], "caution": "Some of these results are doubtful; see the notes after them.", "structure": {"cell": {"a": 6.232, "c": 22.249}, "sites": [["Cs", "3a", 0, 0, 0], ["Cs", "6c", 0, 0, 0.2132], ["Mg", "3b", 0, 0, 0.5], ["Mg", "6c", 0, 0, 0.3791], ["H", "9e", 0.5, 0, 0], ["H", "18h", 0.1362, 0.8638, 0.5591]], "relaxed_in": "r²SCAN", "starting_structure": "a measured one, of the deuterated compound, from the Crystallography Open Database"}, "values": {"host_band_gap_eV": 5.01, "stable_charges": [2, 0], "transition_levels": [{"charges": "+2/0", "above_valence_band_eV": 1.85, "below_conduction_band_eV": 3.16}]}, "ground_state": {"method": "r²SCAN", "program": "our DFT code", "energy_above_hull_meV_per_atom": 0, "magnetic_order": "none"}, "notes_on_the_results": {"notes": ["Charges from +2 to −2 were calculated, in a supercell of 60 atoms whose images lie 10.3 Å apart. There, at one mean-value k-point, away from Γ, VASP relaxed 18 defect structures with PBEsol, and then, with r²SCAN, the best at each charge that the defect held. A relaxation stops, often at its first step in the second functional, once it is predicted to gain under 4 meV more in the first or 8 meV in the second, and that gain is counted. One that runs out of steps may have up to 50 meV left. The size correction (after Kumagai and Oba) uses a static permittivity of 7.9. Of two sites it is on the one that is lowest at a charge of 0, by 0.05 eV in PBEsol. Its other charges were started only there, and on another site its levels may differ.", "As the Fermi level rises through the gap, the defect's charge goes from +2 to 0. (+2/0) lies 1.85 eV above the valence-band top and 3.16 eV below the conduction-band bottom. It takes more than one electron at once (negative U), and there the charge +1 lies 0.58 eV higher. No negative state was found to be stable in the gap.", "Counting from the valence-band top, the study from r²SCAN's energies, in HSE06's gap of 3.7 eV, has (+2/0) at 0.98 eV. That puts (+2/0) 2.70 eV below HSE06's conduction-band bottom.", "At a charge of 0, it has 12 H at 3.06 to 3.21 Å and 6 Mg at 3.71 Å, where Cs had 12 H at 3.12 to 3.20 Å and 6 Mg at 3.74 Å. At a charge of +2, it has 9 H at 2.65 to 3.16 Å and 3 Mg at 3.40 to 3.53 Å, where Cs had 12 H at 3.12 to 3.20 Å and 6 Mg at 3.74 Å (of which 3 Mg are now 4.17 to 4.63 Å away and 3 H are now 3.40 to 3.43 Å away), and lies 0.4 Å off the site, and 2 H atoms have moved 1.4 to 1.5 Å towards the defect's site, and two H have formed a bond of 0.77 Å.", "At a charge of +2, DD-RSH-CAM leaves a force of 0.8 eV/Å, net of any in the perfect cell, on an atom, so that state might gain up to some tenths of an eV by relaxing.", "In the study in r²SCAN, but for the move of the valence-band top to HSE06's, the last hole at a charge of +2 is bound hardly more deeply, if at all, than one that traps itself in the perfect crystal, which gains 0.42 eV with its self-interaction avoided. So it may belong or pass to the host, and that charge may not be stable.", "Another form of this crystal is 3 meV per atom lower, so this one may be unstable to a distortion that this supercell can't hold."], "on_the_method": {"known_error": "This sort of defect wasn't checked systematically, but donors' levels deeper than 0.1 eV were 0.4 eV from measured ones on average, and anion vacancies' 0.2 eV."}}, "run_times": {"this_property": ["Our DFT code, r²SCAN DFPT permittivity and Born charges with their ground state (15 atoms, 49 k-points, further k-points of its own for the field's response): 11 s on 16 vCPUs (AMD EPYC).", "Our DFT code, RPA@r²SCAN dielectric matrix at one q-point with its ground state (15 atoms, 4 k-points, 1,041 empty bands, 150 eV screening cutoff): 10 s on 16 vCPUs (AMD EPYC).", "Our DFT code, DD-RSH-CAM single point (15 atoms, 25 k-points): 12 s on 16 vCPUs (AMD EPYC).", "Our DFT code, DD-RSH-CAM's screened stand-in single point with band energies (15 atoms, 25 k-points, bands at 2 k-points): 40 s on 16 vCPUs (Intel Xeon).", "Our DFT code, r²SCAN single point (15 atoms, 49 k-points): 6 s on 4 vCPUs (Intel Xeon).", "Our DFT code, HSE06 single point with band energies (15 atoms, 25 k-points, bands at 2 k-points): 21 s on 16 vCPUs (AMD EPYC).", "Our DFT code, r²SCAN single point with band energies (15 atoms, 108 k-points, bands at 4 k-points): 10 s on 4 vCPUs (Intel Xeon).", "Our DFT code, r²SCAN DFPT Γ-point phonons, permittivity and Born charges with their ground state (15 atoms, 49 k-points, further k-points of its own for the field's response): 17 s on 16 vCPUs (AMD EPYC).", "pydefect, finite-size charge corrections, 29 runs: 2 to 4 s each on 4 vCPUs, summing to 75 s.", "Its runs, timed or not, include those on the perfect crystal, and the semilocal search for the defect's structures."]}}